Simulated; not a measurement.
{"formula": "Y2RhGe2", "space_group": "P4/mbm", "property": "optical response and colour of a metal", "method": {"name": "r²SCAN", "program": "dft", "known_error": "In our tests on 21 metals, its reflectance near 633 nm missed the measured one by 4 percentage points in the median, but by 19 to 28 in copper, TiN and AuAl₂, and in an earlier test by 38 in VN."}, "notes": ["The spectrum is that of independent particles, without local fields or spin–orbit coupling. The free electrons' damping isn't calculated, but taken as 0.1 eV. The transitions between bands are smeared by 0.1 eV, and their lifetimes, which would smooth peaks and dips, are left out.", "A reflectance is a flat surface's at normal incidence, and the colour is that of its mirror reflection in daylight. They and ε are means over polarisations. The film is free-standing and has that mean ε, and the sunlight is AM1.5G. The sphere is far smaller than the wavelength, and a value for a range is a mean over photon energy.", "The lowest plasmon is taken as the first energy at which ε₁ rises through zero with an ε₂ under 2, or under 5 if that zero is sharp. The strongest peak of energy loss can lie far higher. Over 8 eV ε₁ often grazes zero, so the plasmon can be many eV wide, and another zero could have counted. Its energy hasn't been tested against measurement."], "structure": {"cell": {"a": 6.726, "c": 4.413}, "sites": [["Y", "4g", 0.174, 0.674, 0], ["Rh", "2b", 0, 0, 0.5], ["Ge", "4h", 0.364, 0.864, 0.5]], "relaxed_in": "r²SCAN", "starting_structure": "a calculated one from the Alexandria database"}, "values": {"unscreened_plasma_energy_of_free_electrons_eV": 3.1, "polarisation_of_plasmon_and_onset": "none, as they are those of the mean ε", "lowest_plasmon_eV": 15.95, "interband_onset_eV": null, "reflectance_percent": {"450 nm": 46, "550 nm": 45, "633 nm": 47, "650 nm": 47}, "permittivity_at_633_nm": {"ε1": 9.1, "ε2": 15}, "interband_ε2": {"0.5 eV": 22, "0.75 eV": 17, "1 eV": 17, "1.25 eV": 22, "1.5 eV": 13, "2 eV": 15, "3 eV": 12, "5 eV": 9.0}, "colour_CIELAB": {"L*": 74, "a*": 1, "b*": 0, "C*": 1}, "sunlight_absorbed_by_an_opaque_piece_percent": 53, "daylight_through_a_10_nm_film_percent": 25, "width_of_hyperbolic_range_eV": 0.0, "absorption_of_a_small_sphere_in_water_um2_per_um3": {"400 to 700 nm": 13, "700 to 1350 nm": 5.3}, "mean_interband_ε2_from_800_to_2500_nm": 18}, "ground_state": {"method": "r²SCAN", "program": "dft", "energy_above_hull_meV_per_atom": 47, "magnetic_order": "none"}, "notes_on_the_results": {"notes": ["The free electrons' plasma energy is 3.10 eV (3.1 across c and 3.2 along c). The mean ε₁ first rises through zero at 0.65 eV, but with an ε₂ of 22 that is too damped to count as a plasmon. The lowest zero that is sharp, or has little loss, is the plasmon at 15.95 eV.", "Up to 8 eV, the mean ε₂ of the transitions between bands has local peaks of 22 at 0.5 eV, 23 at 1.2 eV and 21 at 2.5 eV. It is already over 1 at 0.3 eV, the lowest energy that is looked at, so no onset is given. A clear window, in which it stays under 1 just above the plasmon, is looked for only where the plasmon lies under 5 eV.", "At 633 nm, by axis, ε is 14 + 16i across c and −1.5 + 13i along c. Depending on the polarisation, it reflects 46% across c and 49% along c, a contrast of 4 points by the unrounded values.", "The absorption of a small sphere of it in water has no strong, clear peak between 0.5 and 5 eV, but rises to 51 μm² per μm³ by 5 eV. The sphere's plasmon needs ε₁ near −3.5 and a small ε₂.", "From 4.18 eV to 6.35 eV, ε₁ is negative for one polarisation and positive for another, and that is the widest of several such stretches. But to count as hyperbolic it has to be larger in size than ε₂ in both, and no such range is 0.05 eV wide. Within that stretch it comes nearest at 4.64 eV, where ε is −2.1 + 9.8i across c and 3.5 + 10i along c.", "The remaining notes are on the crystal's structure and ground state.", "The crystal lies 47 meV per atom above another structure of this formula, one built by analogy with a form of Ho₂RhGe₂, in space group C2/m."]}, "run_times": {"this_property": ["r²SCAN single point with independent-particle optics (10 atoms, 300 k-points, 150-point k-mesh for the optics, 156 bands, k·p interpolation between the k-points): 53 s on 4 vCPUs (AMD EPYC)."]}}